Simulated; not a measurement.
{"formula": "CuMg14CoO16", "space_group": "Pmmm", "property": "magnetic ground state among collinear orders", "method": {"name": "r²SCAN+U (U = 2.3 eV on Co)", "program": "dft", "known_error": "On oxides and halides with a U in our tests, it told rightly whether a magnet has a net moment or is an antiferromagnet in 158 of 184, missed measured ordered moments by 0.3 μB on average, and gave an order to 10 of 11 that really have none. Its competing phases and elements may have used any of our builds. Put on one zero, their energies agreed within 0.13 meV per atom in nine of ten, but about one magnetic run in fifty ended in another state."}, "notes": ["The moments are spins alone, and a site's is that within a sphere whose radius is about 0.4 of its atom's shortest bond.", "A label such as O6 counts that element's sites, in the structure's order.", "r²SCAN binds monovalent Cu in oxides too weakly against divalent Cu and the metal, by about 0.1 eV for each Cu atom in our test against measurement. So it makes Cu₂O unstable against CuO and Cu, though the real one is stable."], "caution": "Some of these results are doubtful; see the notes after them.", "structure": {"cell": {"a": 4.201, "b": 8.484, "c": 8.366}, "sites": [["Cu", "1a", 0, 0, 0], ["Mg", "1e", 0, 0.5, 0], ["Mg", "1g", 0, 0.5, 0.5], ["Mg", "2o", 0.5, 0.2507, 0], ["Mg", "2p", 0.5, 0.2497, 0.5], ["Mg", "2s", 0.5, 0, 0.2476], ["Mg", "2t", 0.5, 0.5, 0.2497], ["Mg", "4u", 0, 0.2506, 0.2475], ["Co", "1c", 0, 0, 0.5], ["O", "1b", 0.5, 0, 0], ["O", "1d", 0.5, 0, 0.5], ["O", "1f", 0.5, 0.5, 0], ["O", "1h", 0.5, 0.5, 0.5], ["O", "2m", 0, 0.2606, 0], ["O", "2n", 0, 0.2494, 0.5], ["O", "2q", 0, 0, 0.2428], ["O", "2r", 0, 0.5, 0.2525], ["O", "4v", 0.5, 0.2486, 0.2504]], "relaxed_in": "r²SCAN+U (U = 2.3 eV on Co)", "starting_structure": "a calculated one from the Materials Project"}, "values": {"magnetic_order": "antiferromagnetic", "kind_of_order_is_decided_in_this_method": true, "net_moment_μB_per_formula_unit": 0.0, "site_moments_μB": {"Cu": [0.57, -0.57], "Co": [2.55, -2.55], "O6": [0.03, -0.03], "O7": [0.05, -0.05]}, "list_of_orders": [{"order": "the ground state's order (spins opposed in all of the Co–Co pairs at 4.21 Å, none at 8.37 Å and none at 8.46 Å)", "energy_meV_per_magnetic_atom": -13.8}, {"order": "spins opposed in all of the Co–Co pairs at 4.21 Å, none at 8.37 Å and all at 8.46 Å", "energy_meV_per_magnetic_atom": -13.8}, {"order": "spins opposed in none of the Co–Co pairs at 4.21 Å, none at 8.37 Å and all at 8.46 Å", "energy_meV_per_magnetic_atom": 0.0}, {"order": "parallel spins on Co with Cu opposed", "energy_meV_per_magnetic_atom": 0}]}, "ground_state": {"method": "r²SCAN+U", "program": "dft", "energy_above_hull_meV_per_atom": 14}, "notes_on_the_results": {"notes": ["By their coarse meshes of k-points, the list's energies can be several meV off.", "Spins are opposed in all of the Co–Cu pairs at 4.18 Å and in all of the Co–Co pairs at 4.20 Å. The spins form alternating (102) layers, 3.0 Å apart. The pairs that O bridges at over 140° are Co–O–Cu at 4.18 Å (180°), all opposed; Co–O–Co at 4.20 Å (180°), all opposed; and Cu–O–Cu at 4.20 Å (180°), all opposed.", "This is the lowest state found from 14 collinear starts. The list's distances and energies, per Cu or Co atom, are from rougher runs with fewer k-points, on the structure relaxed from parallel spins. With the two compared states relaxed and with the full k-points, this state lies 16.2 meV per Cu or Co atom below the state whose large Co spins are parallel. The list leaves out further states, from +19.8 up. In the list, the state at 0 is a metal.", "The electrons with a U may settle in several states, and this is the lowest that a search found in this cell. The orbitals with a U have less symmetry than the starting structure, and the atoms were free to follow. A run that starts from free atoms' orbitals, with high parallel spins, ends instead in a metal. That lies 32 meV per atom above the lowest state that a search of the orbitals finds, with both on a starting guess that a learned potential had relaxed and DFT hadn't.", "The crystal has moments on Cu, which has no U, and in our tests on such compounds the gap in r²SCAN+U was typically a third of HSE06's."]}}